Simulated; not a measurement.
{"formula": "Al8SbAs7", "space_group": "F-43m", "property": "point defect", "of": {"defect": "interstitial H"}, "method": {"name": "r²SCAN supercell at one k-point, searched from several starting structures in PBEsol, corrected for its size, and set against HSE06's band edges, with the energies of the states that are stable or nearly so from a larger supercell of 128 atoms", "program": "VASP 6.6.1, with our DFT code for the band edges and the permittivity, and pydefect 0.10.1 for the correction", "known_error": "Hydrogen's levels were 0.07 eV from measured ones on average in eight semiconductors; formation energies were 0.5 eV off for Schottky and Frenkel pairs, nearly all in halides, and a like calculation of neutral oxygen vacancies was 0.8 eV off; those tests had no larger supercell."}, "notes": ["H₂ is taken as no richer than at 1000 K and 1 bar, and all else is at 0 K.", "Only its likeliest places were calculated, so a lower one may have been missed. Only the nearest neighbours are listed, so longer bonds may be left out.", "The remaining notes are on the crystal's structure and ground state.", "The gap in r²SCAN is typically 20 to 30% too narrow, by our tests.", "With spin–orbit coupling a gap in r²SCAN is usually too narrow, so it needn't be nearer the real one than the gap without."], "values": {"host_band_gap_eV": 1.65, "stable_charges": [1, -1], "transition_levels": [{"charges": "+1/-1", "above_valence_band_eV": 0.67, "below_conduction_band_eV": 0.98}], "formation_energy_with_fermi_level_at_valence_band_top_eV": {"+1": 1.22, "-1": 2.56}, "formation_energy_with_fermi_level_in_mid_gap_eV": 1.73, "growth_for_these_energies": {"favours_the_defect": "most", "chemical_potentials_from_elements_at_0_K_eV": {"H": -0.71}, "in_equilibrium_with": ["H₂ gas at 1000 K and 1 bar"]}}, "structure": {"cell": {"a": 11.485}, "sites": [["Al", "16e", 0.13, 0.13, 0.13], ["Al", "16e", 0.6246, 0.6246, 0.6246], ["Sb", "4a", 0, 0, 0], ["As", "4b", 0.5, 0.5, 0.5], ["As", "24g", 0.5004, 0.25, 0.25]], "relaxed_in": "r²SCAN", "starting_structure": "an ordered model of a disordered alloy, made by putting other elements into a structure from the Materials Project or the Crystallography Open Database and relaxing it with the learned potential PET-OMat"}, "ground_state": {"method": "r²SCAN", "program": "our DFT code", "energy_above_hull_meV_per_atom": 20, "magnetic_order": "none"}, "notes_on_the_results": {"notes": ["Charges from +1 to −1 were calculated, in a supercell of 64 atoms whose images lie 11.5 Å apart. There, at one mean-value k-point, away from Γ, VASP relaxed 20 defect structures with PBEsol, and then, with r²SCAN, the best at each charge that the defect held. A relaxation stops, often at its first step in the second functional, once it is predicted to gain under 4 meV more in the first or 8 meV in the second, and that gain is counted. One that runs out of steps may have up to 50 meV left. The size correction (after Kumagai and Oba) uses a static permittivity of 10.5.", "Aligned by the mean electrostatic potential, HSE06's valence-band top lies 0.23 eV below r²SCAN's, and its conduction-band bottom 0.05 eV above r²SCAN's, whose gap is 1.37 eV with the supercell's settings. These values leave out spin–orbit coupling, which narrows the ground state's gap by 0.12 eV. Unless it is said below, a deep level stays put while those edges move, so its depth changes by that edge's shift.", "With r²SCAN, VASP also relaxed the states that are stable or nearly so in a larger supercell, of 128 atoms whose images lie 16.2 Å apart, and corrected them likewise. That changed their energies by −0.04 eV at +1 and +0.02 eV at −1. The results include those changes, while the structures and any other state's energy are the first cell's. Counting from the valence-band top, the first cell alone gave (+1/−1) at 0.64 eV.", "The level (+1/−1) takes more than one electron at once (negative U), and there the charge 0 lies 0.59 eV higher by a hydrogen-like estimate.", "At a charge of +1, it has 1 As at 1.56 Å and 1 Al at 1.80 Å. At a charge of −1, it has 3 Al at 1.87 to 2.17 Å."]}, "run_times": {"this_property": ["Our DFT code, r²SCAN single point (16 atoms, 3×3×3 k-mesh): 7 s on 4 vCPUs (AMD EPYC).", "Our DFT code, HSE06 single point (16 atoms, 4×4×4 k-mesh): 30 s on 16 vCPUs (AMD EPYC).", "Our DFT code, r²SCAN single point with band energies (16 atoms, 4×4×4 k-mesh, bands at 4 k-points): 11 s on 4 vCPUs (AMD EPYC).", "Our DFT code, r²SCAN DFPT Γ-point phonons, permittivity and Born charges with their ground state (16 atoms, 4×4×4 k-mesh, 4×4×4 k-mesh for the density and further k-points of its own for the field's response): 36 s on 16 vCPUs (AMD EPYC).", "pydefect, finite-size charge corrections, 22 runs: 2 to 3 s each on 4 vCPUs, summing to 46 s.", "Its runs, timed or not, include those on the perfect crystal, and any on an element, but not those behind its hull of competing phases."]}}